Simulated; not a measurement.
{"formula": "LiCrSi2O6", "space_group": "C2/c", "property": "orbital make-up of the electronic states", "method": {"name": "r²SCAN+U (U = 1 eV on Cr), with Löwdin's projections of the states", "program": "our DFT code", "known_error": "In our tests on eleven compounds of Cr to Ni, VASP's U, which acts on other orbitals than our DFT code's, gave the d states 1 to 9 points more of the valence edge, in one made the lowest empty state another band's, and moved the d states' centre up by up to 0.4 eV and the anion's p down by up to 0.6 in the five where those were compared, while another choice of orbitals often changes a share by 10 to 60% of itself."}, "notes": ["Our DFT code projects the states on free atoms' orbitals, made orthogonal by Löwdin's method, and our own script averages over energy, so counts and shares are approximate.", "A shell's centre is the mean energy of the middle 80% of its filled states, over all its element's atoms, and its marks are the means around their 10% and 90% points. Its count includes its share of the bonds, so a formally empty shell has one too.", "What a shell has below the lowest energy that is counted, as in the 2s bands of N, O and F, is left out, so its count can be short.", "Energies are from the valence-band top, and states are counted down to −12 eV. A shell may have gaps between its marks, so its centre is a mean and needn't be a level. Weight in a distant band can pull a mark far out, and the centre too.", "The U lowers the filled states of the shell that it acts on and raises the empty ones, so these figures depend on its size.", "The shares of the highest filled and the lowest empty state are means over any states that are degenerate with them. Those within 0.3 eV can differ, since a flatter band nearby can outweigh that state.", "The rest of the states lies in shells that aren't named, such as most elements' outer s, or in no orbital, as between the atoms. Most metals' empty p shells aren't projected on, so their neighbours' counts and shares take in part of that weight.", "The remaining notes are on the crystal's structure and ground state.", "In our tests on oxides, the gap in r²SCAN with a U missed measured ones by 0.5 eV on average, and was about as often too wide as too narrow.", "r²SCAN+U can choose the wrong magnetic order, or give one to a crystal that really has none."], "caution": "The crystal's structure or ground state is in some doubt; see the notes after the results.", "structure": {"cell": {"a": 9.579, "b": 8.604, "c": 5.282, "beta": 110.29}, "sites": [["Li", "4e", 0, 0.242, 0.25], ["Cr", "4e", 0, 0.5914, 0.25], ["Si", "8f", 0.2008, 0.0916, 0.7365], ["O", "8f", 0.1161, 0.4143, 0.1477], ["O", "8f", 0.1305, 0.2614, 0.6694], ["O", "8f", 0.1425, -0.0022, 0.4515]], "relaxed_in": "r²SCAN+U (U = 1 eV on Cr)", "starting_structure": "a calculated one from the Materials Project"}, "values": {"filled_shells": {"Cr 3d": {"electrons_per_atom": 4.0, "centre_eV": -2.0, "lower_mark_eV": -5.4, "upper_mark_eV": -0.1}, "Si 3p": {"electrons_per_atom": 0.9, "centre_eV": -5.25, "lower_mark_eV": -7.4, "upper_mark_eV": -2.4}, "O 2p": {"electrons_per_atom": 5.2, "centre_eV": -3.48, "lower_mark_eV": -6.7, "upper_mark_eV": -1.3}}, "shares_within_0.3_eV_of_the_valence_band_top_percent": {"Cr 3d": 57, "O 2p": 38, "Si 3p": 1, "the rest": 4}, "shares_within_0.3_eV_of_the_conduction_band_bottom_percent": {"Cr 3d": 70, "O 2p": 18, "Si 3p": 2, "the rest": 10}, "shares_of_the_highest_filled_state_percent": {"Cr 3d": 54, "O 2p": 41, "Si 3p": 2, "the rest": 3}, "shares_of_the_lowest_empty_state_percent": {"Cr 3d": 72, "O 2p": 13, "Si 3p": 2, "the rest": 12}}, "ground_state": {"method": "r²SCAN+U", "program": "our DFT code", "energy_above_hull_meV_per_atom": 0, "magnetic_order": "antiferromagnetic", "kind_of_order_is_decided_in_this_method": false}, "notes_on_the_results": {"notes": ["The remaining notes are on the crystal's structure and ground state.", "The magnetic order is undecided, since the lowest states are too close to rank with confidence.", "The gap depends on the order: in r²SCAN+U and on the same k-points, another state, with a net moment of 3.0 μB per formula unit, has a gap that is 0.30 eV narrower."]}, "run_times": {"this_property": ["Our DFT code, r²SCAN+U single point with density of states (20 atoms, 80 k-points, 891-point k-mesh for the density of states, spin-polarised): 96 s on 16 vCPUs (AMD EPYC)."]}}